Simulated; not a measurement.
{"formula": "Rb3CeAc3O8", "space_group": "R-3m", "property": "refractive index and optical absorption", "method": {"name": "r²SCAN with spin–orbit coupling, by independent particles, with the shift that would give HSE06's gap without the coupling, and without excitons, local fields or phonons", "program": "dft", "known_error": "In our tests it missed 15 measured gaps of compounds of Tl, Pb or Bi by 0.4 eV on average, mostly too low, and eight refractive indices were 4% too high."}, "notes": ["Each transition is smeared by 0.1 eV, which limits how well an onset is placed.", "r²SCAN misplaces the f levels of Ce, so the transitions from or to them are unreliable.", "The remaining notes are on the crystal's structure and ground state.", "The gap in r²SCAN is typically 20 to 30% too narrow, by our tests.", "With spin–orbit coupling a gap in r²SCAN is usually too narrow, so it needn't be nearer the real one than the gap without."], "structure": {"cell": {"a": 7.601, "c": 19.767}, "sites": [["Rb", "9d", 0.5, 0, 0.5], ["Ce", "3a", 0, 0, 0], ["Ac", "9e", 0.5, 0, 0], ["O", "6c", 0, 0, 0.2716], ["O", "18h", 0.152, 0.848, 0.0565]], "relaxed_in": "r²SCAN", "starting_structure": "a calculated one from the Alexandria database"}, "values": {"refractive_index_at_long_wavelengths": 1.79, "electronic_permittivity": 3.2, "refractive_index_at_589_nm": 1.82, "refractive_index_at_589_nm_by_polarisation": {"across c": 1.86, "along c": 1.74}, "birefringence_at_long_wavelengths": 0.103, "birefringence_at_589_nm": 0.115, "abbe_number": 35, "onset_of_direct_absorption_at_1_per_μm_eV": 4.33, "onset_above_band_gap_eV": 0.5, "onset_of_direct_absorption_at_10_per_μm_eV": 5.18, "direct_absorption_at_589_nm_per_μm": 0, "efficiency_of_an_ideal_solar_cell_0.5_μm_thick_by_direct_absorption_percent": 0.0}, "ground_state": {"method": "r²SCAN", "program": "dft", "energy_above_hull_meV_per_atom": 34, "magnetic_order": "none"}, "notes_on_the_results": {"notes": ["Every transition is moved up by 1.63 eV, which without the coupling would make the least direct gap 4.22 eV, as in HSE06. The coupling narrows r²SCAN's least direct gap by 0.34 eV, to 2.25 eV, which the shift makes 3.88 eV. It narrows r²SCAN's band gap by 0.34 eV, and the same change turns the 4.18 eV in HSE06 into 3.83 eV.", "Direct absorption that is under 1 per μm, but can still matter in a thick piece, begins at the least direct gap of 3.88 eV.", "Some polarisation reaches 1 per μm at 4.31 eV, and at 4.49 eV all of them do, a spread of 0.18 eV. By axis, it is first reached at 4.31 eV across c and 4.49 eV along c.", "Up to 11 eV, the mean ε₂, smoothed by 0.1 eV, has a peak of 2.3 at 6.8 eV.", "Without the coupling, by the same functional and shift, absorption would reach 1 per μm at 4.51 eV, which is 0.33 eV above its band gap of 4.18 eV; the spread between polarisations would be 0.12 eV; the index at 589 nm would be 1.82; the Abbe number would be 35.1; a film's efficiency would be 0.0%."]}, "run_times": {"this_property": ["r²SCAN single point (15 atoms, 3×3×3 k-mesh): 11 s on 4 vCPUs (Intel Xeon).", "HSE06 single point with band energies (15 atoms, 3×3×3 k-mesh, bands at 4 k-points): 2.5 min on 32 vCPUs (Intel Xeon).", "r²SCAN+SOC single point with band energies (15 atoms, 3×3×3 k-mesh, with a search for the band edges over many further k-points): 4.8 min on 16 vCPUs (Intel Xeon).", "r²SCAN+SOC single point with independent-particle optics (15 atoms, 50 k-points, 3,200-point k-mesh for the optics, 222 empty bands): 78 min on 32 vCPUs (Intel Xeon).", "r²SCAN single point with independent-particle optics (15 atoms, 50 k-points, 3,200-point k-mesh for the optics, 111 empty bands): 6.8 min on 16 vCPUs (Intel Xeon).", "r²SCAN single point with independent-particle optics (15 atoms, 4×4×4 k-mesh, 111 empty bands, k·p interpolation between the k-points): 17 min on 4 vCPUs (Intel Xeon).", "Together these used 47 vCPU-hours."]}}